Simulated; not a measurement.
{"formula": "HfZrAu", "space_group": "I4mm", "property": "relaxed structure and formation energy", "method": {"name": "r²SCAN", "program": "our DFT code", "known_error": "On alloys and other crystals with few anions or none in our tests, it missed measured formation enthalpies by 0.05 eV per atom and volumes by 1.5% on average."}, "notes": ["A learned potential took the relaxation's first steps, and DFT finished it. No distortion of lower symmetry was looked for, except any that an order of spins or orbitals brings, so the crystal may be unstable against one.", "The values with spin–orbit coupling rest on a further run, with no atom moved. All the others leave it out. In our tests on six compounds, our DFT code and VASP differed by 0.01 eV per atom on average in the coupling's effect on the formation energy.", "The hull is built from a list of measured and predicted phases of these elements, in the same method. Most of those were relaxed by a learned potential and then loosely by DFT, which in a few left the potential's cell as it was.", "In our tests the cohesive energies of 22 transition metals missed by 0.4 eV per atom on average, and a compound carries its elements' errors in proportion.", "The states at the Fermi level are averaged over about 0.1 eV.", "The formation energy is relative to hcp Hf, ω-Zr (lower in r²SCAN than its usual form) and fcc Au.", "Our list of phases has no other structure of this formula, so none was compared."], "values": {"formation_energy_eV_per_atom": -0.462, "energy_above_hull_meV_per_atom": 0, "cohesive_energy_eV_per_atom": 5.62, "band_gap_eV": 0.0, "states_at_fermi_level_per_eV_per_atom": 0.37, "unenhanced_sommerfeld_coefficient_mJ_per_K2_per_mol_of_atoms": 0.87, "density_g_per_cm3": 12.45, "volume_Å3_per_atom": 20.74, "magnetic_order": "none", "formation_energy_with_spin_orbit_eV_per_atom": -0.482, "band_gap_with_spin_orbit_eV": 0.0, "states_at_fermi_level_with_spin_orbit_per_eV_per_atom": 0.37, "dimensions_of_bonding": 3, "is_polar": true, "nearest_neighbours_Å": {"Hf–Au": 2.91, "Zr–Au": 3.05}, "neighbours": {"Hf": "4 Au at 2.91 Å, 5 Zr (4 at 3.11 and 1 at 3.76 Å) and 4 Hf at 3.26 Å", "Zr": "4 Au at 3.05 Å, 5 Hf (4 at 3.11 and 1 at 3.76 Å) and 4 Zr at 3.26 Å", "Au": "4 Hf at 2.91 Å, 4 Zr at 3.05 Å and 4 Au at 3.26 Å [cuboctahedron]"}, "lowest_mixture_of_other_formulas": [{"formula": "HfZr3Au2", "space_group": "P4mm", "share_of_atoms": 0.667, "formation_energy_eV_per_atom": -0.456, "structure_is_by_analogy": true}, {"formula": "Hf2Au", "space_group": "I4/mmm", "share_of_atoms": 0.333, "formation_energy_eV_per_atom": -0.461, "structure_is_from": "the Materials Project"}], "energy_above_that_mixture_meV_per_atom": -5}, "structure": {"cell": {"a": 3.265, "c": 11.677}, "sites": [["Hf", "2a", 0, 0, 0], ["Zr", "2a", 0, 0, 0.3218], ["Au", "2a", 0, 0, 0.6512]], "relaxed_in": "r²SCAN", "before_relaxation": {"source": "a calculated one from the Open Quantum Materials Database", "space_group": "I4mm", "cell": {"a": 3.271, "c": 11.704}, "sites": [["Hf", "2a", 0, 0, 0], ["Zr", "2a", 0, 0, 0.3232], ["Au", "2a", 0, 0, 0.6524]]}}, "notes_on_the_results": {"notes": ["The relaxed crystal is itself among the listed phases, one from OQMD.", "No lower state came from starting with parallel or opposed spins."]}, "run_times": {"relaxation_and_ground_state": ["The learned potential PET-MAD, first guess at the structure, which DFT may not use (3 atoms): 11 s on 4 vCPUs (AMD EPYC).", "Our DFT code, r²SCAN single point, 9 runs: from 5 s (3 atoms, 512 k-points, light settings) to 3.0 min (6 atoms, 288 k-points, spin-polarised, light settings) on 4 vCPUs, summing to 6.3 min.", "Our DFT code, r²SCAN relaxation (3 atoms, 576 k-points, 7 steps): 40 s on 4 vCPUs (AMD EPYC).", "Our DFT code, r²SCAN relaxation (3 atoms, 3,200 k-points, 5 steps): 51 s on 16 vCPUs (AMD EPYC).", "Our DFT code, r²SCAN single point with band energies (3 atoms, 800 k-points, bands at 278 k-points): 26 s on 4 vCPUs (Intel Xeon).", "Our DFT code, r²SCAN single point with density of states (3 atoms, 3,087 k-points): 40 s on 4 vCPUs (Intel Xeon).", "Our DFT code, r²SCAN+SOC single point with density of states (3 atoms, 3,087 k-points): 75 s on 16 vCPUs (AMD EPYC).", "Together these used 67 vCPU-minutes."]}}